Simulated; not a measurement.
{"formula": "Rb2Al2Sb2O7", "space_group": "P-3m1", "property": "lattice thermal conductivity", "of": {"temperature_K": 600}, "method": {"name": "the phonons' Boltzmann equation with three-phonon, four-phonon and isotope scattering, and wave-like tunnelling between branches, on forces from r²SCAN", "program": "The DFT code, phono3py 4.13 and FourPhonon 1.3, with our own scripts for the force constants", "known_error": "In our test of r²SCAN near 300 K on 7 crystals with such strongly damped phonons, it was typically a factor of 1.4 from the measured value, and mostly too low."}, "notes": ["The crystal is taken as perfectly ordered, and any mixing of its elements on one kind of site, as in a solid solution, would usually lower the conductivity, and greatly if their masses differ widely.", "The conductivity is a mean over directions, for the perfect lattice as it is at 0 K, whether or not that survives to this temperature.", "The force constants were fitted to the forces in 88 randomly displaced supercells, with Born charges found by perturbation theory with r²SCAN.", "The strongest bonds set the cubic forces' share, which says little of a loosely held atom.", "The carriers' medians are weighted by the heat that each mode carries, and that of the free path needn't be the product of the other two. These medians follow whichever modes still carry the heat, so more scattering can raise them.", "The carriers' speed along a direction is only its part that way, and the figures that name no direction are of the mean.", "Branches are counted from the lowest at each wavevector.", "The phonons' mesh has 567 wavevectors, and a listed mode's share of the heat is that of all its equivalent wavevectors together. The modes nearest Γ also stand for the longer waves that the mesh misses, so their shares, and those of the lowest frequencies, depend on the mesh. The four-phonon rates are sampled at random, so the lifetime and share of a mode that is scattered mostly that way can be far off.", "Tunnelling between branches is in the conductivity, and is left out of the shares of the heat and of the medians.", "An element's sites are numbered in the order in which the structure lists them.", "Wavevectors q are in the reciprocal axes of the conventional cell.", "The values leave out spin–orbit coupling.", "The remaining notes are on the crystal's structure and ground state.", "The gap in r²SCAN is typically 20 to 30% too narrow, by our tests."], "caution": "Some of these results are doubtful; see the notes after them.", "structure": {"cell": {"a": 5.686, "c": 8.399}, "sites": [["Rb", "2d", "1/3", "2/3", 0.4071], ["Al", "2c", 0, 0, 0.2037], ["Sb", "2d", "1/3", "2/3", 0.848], ["O", "1a", 0, 0, 0], ["O", "6i", 0.1679, 0.8321, 0.7202]], "relaxed_in": "r²SCAN", "starting_structure": "a calculated one from the Materials Project"}, "values": {"conductivity_W_per_m_K": 1.6, "conductivity_by_axis_W_per_m_K": {"a": 1.9, "b": 1.9, "c": 0.89}, "isotopically_pure_conductivity_W_per_m_K": 1.6, "conductivity_in_100_nm_grains_W_per_m_K": 1.4, "conductivity_by_axis_within_one_100_nm_grain_W_per_m_K": {"a": 1.7, "b": 1.7, "c": 0.82}, "frequency_below_which_heat_is_carried_in_100_nm_grains_cm-1": {"50%": 57, "90%": 272}, "percent_of_heat_by_the_lowest_three_branches_in_100_nm_grains": 51, "lattice_thermal_diffusivity_mm2_per_s": 0.74, "isochoric_heat_capacity_MJ_per_m3_K": 2.1, "heat_carriers": {"median_free_path_nm": 8.9, "median_speed_km_per_s": 2.4, "median_lifetime_ps": 3.7, "percent_of_heat_capacity_that_carries_half_the_heat": 1.3}, "heat_carriers_along_the_best_direction": {"median_speed_km_per_s": 2.0, "median_lifetime_ps": 3.8, "percent_of_heat_capacity_that_carries_half_the_heat": 0.77}, "heat_carriers_along_the_worst_direction": {"median_speed_km_per_s": 1.7, "median_lifetime_ps": 3.4, "percent_of_heat_capacity_that_carries_half_the_heat": 0.56}, "frequency_below_which_heat_is_carried_cm-1": {"50%": 54, "90%": 202}, "percent_of_heat_by_frequency_cm-1": {"0 to 100": 81, "100 to 200": 9, "200 to 300": 2, "300 to 400": 3, "400 to 500": 0, "500 to 600": 2, "over 600": 3}, "percent_of_heat_by_branch": {"1": 15, "2": 16, "3": 25, "4": 9, "5": 9, "6": 3, "7 to 39": 23}, "modes_that_carry_the_most_heat": [{"branch": 3, "at": "q = (1/9, 0, 0)", "equivalent_wavevectors": 6, "frequency_cm-1": 43, "speed_km_per_s": 5.2, "lifetime_ps": 11, "percent_of_heat": 9.1}, {"branch": 3, "at": "q = (1/9, 0, 1/7)", "equivalent_wavevectors": 6, "frequency_cm-1": 44, "speed_km_per_s": 4.8, "lifetime_ps": 7.3, "percent_of_heat": 4.1}, {"branch": 3, "at": "q = (0, 1/9, 1/7)", "equivalent_wavevectors": 6, "frequency_cm-1": 45, "speed_km_per_s": 5.0, "lifetime_ps": 6.5, "percent_of_heat": 3.8}, {"branch": 2, "at": "q = (1/9, 0, 0)", "equivalent_wavevectors": 6, "frequency_cm-1": 23, "speed_km_per_s": 2.7, "lifetime_ps": 11, "percent_of_heat": 2.3}, {"branch": 1, "at": "q = (1/9, 0, 0)", "equivalent_wavevectors": 6, "frequency_cm-1": 13, "speed_km_per_s": 1.8, "lifetime_ps": 18, "percent_of_heat": 1.8}, {"branch": 2, "at": "q = (1/9, 1/9, 1/7)", "equivalent_wavevectors": 12, "frequency_cm-1": 42, "speed_km_per_s": 2.7, "lifetime_ps": 6.1, "percent_of_heat": 1.8}, {"branch": 2, "at": "q = (1/9, 0, 1/7)", "equivalent_wavevectors": 6, "frequency_cm-1": 26, "speed_km_per_s": 2.6, "lifetime_ps": 9.0, "percent_of_heat": 1.4}, {"branch": 2, "at": "q = (0, 1/9, 1/7)", "equivalent_wavevectors": 6, "frequency_cm-1": 24, "speed_km_per_s": 2.4, "lifetime_ps": 9.3, "percent_of_heat": 1.3}], "heat_capacity_weighted_anharmonic_linewidth_percent_of_frequency": 6.3, "that_linewidth_without_four_phonon_scattering_percent": 3.9, "cubic_forces_at_classical_thermal_displacements_percent_of_harmonic": 25, "four_phonon_percent_of_heat_carrying_phonons_scattering": 26, "tunnelling_percent_of_conductivity": 22}, "ground_state": {"method": "r²SCAN", "program": "dft", "energy_above_hull_meV_per_atom": 0, "magnetic_order": "none"}, "notes_on_the_results": {"notes": ["The conductivity would be 34% higher without four-phonon scattering, and 1% lower in the relaxation-time approximation.", "Our own correction for the longest sound waves, which phono3py's mesh samples poorly, gives 9% of the conductivity.", "The grains' walls are taken to scatter every phonon. The conductivity in grains includes 0.35 W/(m K) of tunnelling, which was calculated again with the walls' scattering added to the modes' widths. The values by axis within one grain include tunnelling.", "Tunnelling isn't calculated again for the mean values without four-phonon scattering and with one isotope of each element, but is held at 0.35 W/(m K).", "By the fitted force constants, the lowest optical mode at Γ is 46 cm⁻¹, moving the atoms mostly perpendicular to c, with 64% of its kinetic energy on Sb, 17% on O (17% on O2) and 13% on Rb; and the lowest mode of the waves that double the cell, at A, is 30 cm⁻¹, moving the atoms mostly perpendicular to c, with 47% of its kinetic energy on Sb, 33% on Rb and 14% on O (14% on O2). Under 40 cm⁻¹ the fit can be off by tens of cm⁻¹, and can hide a weak instability. A mode can be low because its atoms are heavy, so these shares needn't show which atom is held most loosely.", "At 600 K its phonons are strongly damped. Heat then also shifts their frequencies, which is left out, and can change the value by a third or more.", "A separate calculation of its harmonic spectrum, by frozen waves, found no imaginary mode at its own wavevectors."]}, "run_times": {"this_property": ["Drawing of randomly displaced supercells: 1 s on 4 vCPUs (AMD EPYC).", "r²SCAN single point, 26 runs: from 17 s (39 atoms, 6 k-points) to 31 s (65 atoms, 3 k-points) on 4 vCPUs (AMD EPYC), summing to 9.8 min.", "r²SCAN single point, 66 runs: from 7 s (52 atoms, 6 k-points) to 16 s (65 atoms, 2×2×2 k-mesh) on 16 vCPUs, summing to 12 min.", "r²SCAN DFPT permittivity and Born charges with their ground state (13 atoms, 48 k-points, further k-points of its own for the field's response): 14 s on 16 vCPUs (AMD EPYC).", "phono3py and FourPhonon, phonon Boltzmann transport with three-phonon scattering and randomly sampled four-phonon processes, after a fit of force constants to given forces (13 atoms, 567 three-phonon q-points): 2.6 min on 16 vCPUs (AMD EPYC).", "Together these used 4.5 vCPU-hours."]}}